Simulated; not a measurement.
{"formula": "Ta6Mo", "space_group": "I4/mmm", "property": "orbital make-up of the electronic states", "method": {"name": "r²SCAN, with Löwdin's projections of the states", "program": "our DFT code", "known_error": "In our tests on 61 crystals, our DFT code and VASP agreed within 0.05 eV on a centre and 1 point on a share nine times in ten, but another choice of orbitals often changes a share by 10 to 60% of itself, and typically moves a centre by 0.1 eV, or by 0.3 for an early metal's d and 0.7 for a metal's p."}, "notes": ["Our DFT code projects the states on free atoms' orbitals, made orthogonal by Löwdin's method, and our own script averages over energy, so counts and shares are approximate.", "A shell's centre is the mean energy of the middle 80% of its filled states, over all its element's atoms, and its marks are the means around their 10% and 90% points. Its count includes its share of the bonds, so a formally empty shell has one too.", "Energies are from the Fermi level, and states are counted down to −17 eV. A shell may have gaps between its marks, so its centre is a mean and needn't be a level. Weight in a distant band can pull a mark far out, and the centre too.", "Densities of states are of both spins, and are converged to about 5%, except beside narrow peaks and in dips. Those at the Fermi level are averaged over about 0.1 eV, so beside a steep edge they take in its tail.", "The rest of the states lies in shells that aren't named, such as most elements' outer s, or in no orbital, as between the atoms. Most metals' empty p shells aren't projected on, so their neighbours' counts and shares take in part of that weight.", "These states are calculated without spin–orbit coupling, which would split Ta 5d."], "values": {"filled_shells": {"Ta 5d": {"electrons_per_atom": 4.0, "centre_eV": -1.78, "lower_mark_eV": -3.8, "upper_mark_eV": -0.3}, "Mo 4d": {"electrons_per_atom": 5.4, "centre_eV": -1.91, "lower_mark_eV": -3.8, "upper_mark_eV": -0.4}}, "states_at_the_fermi_level_per_eV_per_atom": 1.11, "mean_states_per_eV_per_atom_in_ranges_from_the_fermi_level": {"−1.5 to 0 eV": 1.41, "−0.3 to 0 eV": 1.37, "0 to 0.3 eV": 0.93, "0 to 1.5 eV": 0.53}, "shares_at_the_fermi_level_percent": {"Ta 5d": 73, "Mo 4d": 12, "the rest": 15}, "states_at_the_fermi_level_per_eV_per_atom_of_its_element": {"Ta 5d": 0.95, "Mo 4d": 0.91}}, "structure": {"cell": {"a": 3.267, "c": 23.147}, "sites": [["Ta", "4e", 0, 0, 0.1419], ["Ta", "4e", 0, 0, 0.286], ["Ta", "4e", 0, 0, 0.4324], ["Mo", "2a", 0, 0, 0]], "relaxed_in": "r²SCAN", "starting_structure": "a calculated one from the Alexandria database"}, "ground_state": {"method": "r²SCAN", "program": "our DFT code", "energy_above_hull_meV_per_atom": 16, "magnetic_order": "none"}, "notes_on_the_results": {"notes": ["Within 1.5 eV of the Fermi level the density of states, per eV and atom and averaged over about 0.1 eV, is highest (1.72) at −0.45 eV. It stays above half of that from −1.98 to +0.23 eV, which reaches beyond those 1.5 eV. Within 1.5 eV of the Fermi level it is lowest (0.24) at the upper end of that range.", "The remaining notes are on the crystal's structure and ground state.", "Another structure of this formula, one from Alexandria in space group C2/m, lies 8 meV per atom below the crystal."]}, "run_times": {"this_property": ["Our DFT code, r²SCAN single point with density of states (7 atoms, 11×11×11 k-mesh, 20×20×20 k-mesh for the density of states): 52 s on 16 vCPUs (Intel Xeon)."]}}